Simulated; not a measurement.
{"formula": "HgTe", "space_group": "F-43m", "property": "a calculation that gave no result", "of": {"calculation": "a search for hops corrected by DFT", "settings": {"ion": "Hg", "by": "interstitial", "directions": 1}}, "method": {"name": "a search for hops corrected by DFT, for the crystal as relaxed in r²SCAN+rVV10", "program": "UPET 0.3.1, and the DFT code"}, "caution": "The crystal's structure or ground state is in some doubt; see the notes after the results.", "structure": {"cell": {"a": 6.526}, "sites": [["Hg", "4a", 0, 0, 0], ["Te", "4c", 0.25, 0.25, 0.25]], "relaxed_in": "r²SCAN+rVV10", "starting_structure": "a measured one from the Crystallography Open Database"}, "ground_state": {"method": "r²SCAN+rVV10", "program": "dft", "energy_above_hull_meV_per_atom": 0, "magnetic_order": "none"}, "notes_on_the_results": {"notes": ["No barrier is given for interstitial Hg, since one candidate hop was only screened, and not followed to its saddle, and the learned potential errs too much for this defect to be sure that this hop isn't the lowest. The search ran in the learned potential PET-MAD, in a supercell of 54 atoms that repeats every 13.8 Å, with the crystal's lattice held. The interstitial is neutral, since the crystal is a metal. As the potential relaxes it in this supercell, without DFT, the interstitial can rest in several forms. Form A is a pair of Hg atoms 2.98 Å apart that share one Hg site. Form B, which is 0.14 eV higher, is at (0.00, 0.00, 0.50), with 4 Te at 2.92 Å and 6 Hg at 3.37 to 3.41 Å. Form C, which is 0.35 eV higher, is at (0.25, 0.26, 0.73), with 5 Te at 3.07 to 3.53 Å and 4 Hg at 2.95 to 3.03 Å. In r²SCAN+rVV10, form B is the lowest, and form A is 0.45 eV higher. Energies are counted from the interstitial's lowest form, and the potential's values, in the same supercell, are in brackets. Those, and the lengths of the hops, come from structures that the potential relaxed and DFT didn't. The interstitial's hop calculated in r²SCAN+rVV10 is one from form B to form A, in which 2 atoms move together, by 1.76 and 1.48 Å, with its saddle at 0.09 eV (0.19). The potential's own energies, on structures that it relaxed and DFT didn't, give 0.19 eV in this supercell. Taken as they stand, DFT's give a path in all three directions at 0.45 eV. That figure fails a check, so it may be far off, and doesn't count as a value. In the supercell the potential has 0.19 eV for the saddle that limits its own easiest path, and on the same structures, with no atom moved, a second potential, PET-OMat, has −0.06 eV.", "The remaining notes are on the crystal's structure and ground state.", "The ground state's bands, in r²SCAN+rVV10, touch or overlap only slightly, and that functional can close a real gap."]}, "run_times": {"this_calculation": ["The learned potential PET-MAD, relaxations and nudged elastic bands for an interstitial's hops (55 atoms, at least 3 paths, minima and saddles relaxed again with 325 atoms): 2.1 min on 16 vCPUs (Intel Xeon).", "The learned potential PET-MAD, finite-difference Hessian to precondition DFT's steps, 3 runs (55 atoms): 48 to 49 s each on 4 vCPUs (AMD EPYC), summing to 2.4 min.", "r²SCAN+rVV10 single point, 15 runs (55 atoms, 3×3×3 k-mesh): 2.2 to 11 min each on 16 vCPUs, summing to 1.7 h.", "Together these used 28 vCPU-hours."]}}